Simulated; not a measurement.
{"formula": "In4Se3", "space_group": "Pnnm", "property": "lattice thermal conductivity", "of": {"temperature_K": 600}, "method": {"name": "the phonons' Boltzmann equation with three-phonon, four-phonon and isotope scattering, and wave-like tunnelling between branches, on forces from r²SCAN+rVV10", "program": "The DFT code, phono3py 4.13 and FourPhonon 1.3, with our own scripts for the force constants", "known_error": "In our tests near 300 K, some in PBEsol, crystals that were too anharmonic for this method or had imaginary modes came out at 0.3 to 4 times the measured value."}, "notes": ["An element's sites are numbered in the order in which the structure lists them.", "Wavevectors q are in the reciprocal axes of the conventional cell."], "caution": "Some of these results are doubtful; see the notes after them.", "structure": {"cell": {"a": 12.369, "b": 15.302, "c": 4.099}, "sites": [["In", "4g", 0.0251, 0.1865, 0], ["In", "4g", 0.1048, 0.4253, 0], ["In", "4g", 0.1434, 0.0327, 0], ["In", "4g", 0.1607, 0.7099, 0], ["Se", "4g", 0.3432, 0.4241, 0], ["Se", "4g", 0.3484, 0.0957, 0], ["Se", "4g", 0.3609, 0.7704, 0]], "relaxed_in": "r²SCAN+rVV10", "starting_structure": "a calculated one from the Materials Project"}, "values": {"conductivity_W_per_m_K": null}, "measured": ["The measured thermal conductivity of the lattice is 0.84 W/(m K), at 323 K, from thermal diffusivity and heat capacity, on a polycrystal (assessed by Luu et al., ACS Applied Energy Materials, 2020).", "Defects scatter too, so a real sample's value tends to lie below a perfect crystal's."], "ground_state": {"method": "r²SCAN+rVV10", "program": "dft", "energy_above_hull_meV_per_atom": 9, "magnetic_order": "none"}, "notes_on_the_results": {"notes": ["The conductivity isn't settled, since in displacements as large as thermal motion's at 600 K the cubic forces are 32.2% of the harmonic ones, and we trust force constants of the lattice at rest only up to 30%. The fitted force constants give no imaginary phonon.", "Its phonons' widths are on average 9.4% of their frequencies, where we trust this perturbation theory only up to 8%. Without four-phonon scattering, whose calculated rates are unsure once they are so high, the mean width would be 5.3%. The solution itself came to 0.45 W/(m K), as a mean over directions. That and the figures below may be far off, and count as no values. In our tests, crystals that were too anharmonic mostly came out at 0.4 to 0.9 times their measured conductivities, but CuI at 4 times. The force constants were fitted to the forces in 50 randomly displaced supercells, with Born charges found by perturbation theory with r²SCAN.", "By direction, the solution came to 0.41 W/(m K) along a, 0.36 along b and 0.59 along c.", "The heat capacity is 1.48 MJ/(m³ K). In displacements as large as classical thermal motion's, the cubic forces are 32% of the harmonic ones. The strongest bonds set that figure, which says little of a loosely held atom. Over all the modes, most of which carry little heat, the phonons' widths are on average 9.4% of their frequencies, and would be 5.3% without four-phonon scattering. Four-phonon collisions make 27% of the scattering of those that carry the heat.", "Half of the heat is carried by phonons below 21 cm⁻¹, and nine tenths below 68, in a spectrum that reaches 222 and whose widest gap runs from 203 to 216. Half is carried by free paths of over 12 nm, in modes that hold 0.41% of the heat capacity. Half is carried by phonons that are faster than 1.4 km/s, and half by those that live longer than 6.7 ps. These medians follow whichever modes still carry the heat, so more scattering can raise them.", "By frequency, in steps of 20 cm⁻¹ from zero, the shares of the heat are 44, 30, 11, 9, 1 and 1%, with 5% above 120. By branch, counted from the lowest at each wavevector, the first 6 carry 25, 21, 17, 5, 3 and 1%, and the other 78 together 29%.", "These are the 8 modes with the largest shares of the heat on this mesh of 195 wavevectors, each with its number of equivalent wavevectors, its frequency, speed and lifetime, and their joint share: branch 1 at q = (0, 0, 1/13), ×2, 10 cm⁻¹, 1.6 km/s, 63 ps, 5.8%; branch 2 at q = (1/5, 0, 0), ×2, 9 cm⁻¹, 1.6 km/s, 75 ps, 5.2%; branch 3 at q = (0, 0, 1/13), ×2, 20 cm⁻¹, 3.1 km/s, 14 ps, 4.8%; branch 3 at q = (1/5, 0, 0), ×2, 17 cm⁻¹, 2.9 km/s, 16 ps, 3.6%; branch 1 at q = (1/5, 1/3, 1/13), ×8, 15 cm⁻¹, 1.3 km/s, 14 ps, 2.9%; branch 3 at q = (1/5, 0, 1/13), ×4, 25 cm⁻¹, 2.7 km/s, 6.7 ps, 2.8%; branch 1 at q = (1/5, 0, 1/13), ×4, 15 cm⁻¹, 1.7 km/s, 15 ps, 2.5%; branch 3 at q = (0, 1/3, 0), ×2, 19 cm⁻¹, 2.5 km/s, 8.8 ps, 2.4%. The modes nearest Γ also stand for the longer waves that the mesh misses, so their shares, and those of the lowest frequencies, depend on the mesh. The four-phonon rates are sampled at random, so the lifetime and share of a mode that is scattered mostly that way can be far off.", "It would be 28% higher without four-phonon scattering, the same with one isotope of each element, and the same by relaxation times, which treat every collision as resisting the flow. Tunnelling between modes gives 37% of it, or 0.17 W/(m K), which is left out of the shares of the heat above. Our own correction for the longest sound waves, which phono3py's mesh samples poorly, gives 12% of the conductivity. In grains of 100 nm, whose walls scatter every phonon, it is 0.40 W/(m K), or 89% as much. Of the heat in those grains, tunnelling aside, half is carried below 25 cm⁻¹ and nine tenths below 73, and the lowest three branches carry 55%. With the bulk crystal's tunnelling, the conductivity within such a grain is 0.36 W/(m K) along a, 0.33 along b and 0.52 along c. Tunnelling isn't calculated again for the mean values without four-phonon scattering, with one isotope of each element and in grains, but is held at 0.17 W/(m K).", "By the fitted force constants, the lowest optical mode at Γ is 26 cm⁻¹, moving the atoms mostly along a, with 71% of its kinetic energy on In (37% on In1 and 30% on In4) and 29% on Se (22% on Se3); and the lowest mode of the waves that double the cell, at q = (0, 1/2, 0), is 18 cm⁻¹, moving the atoms mostly along a, with 68% of its kinetic energy on In (22% on In1 and 20% on In4) and 32% on Se (14% on Se3). Under 40 cm⁻¹ the fit can be off by tens of cm⁻¹, and can hide a weak instability.", "At 600 K its phonons are strongly damped. Heat then also shifts their frequencies, which is left out, and can change the value by a third or more.", "A separate calculation of its harmonic spectrum, by frozen waves, found no imaginary mode at its own wavevectors.", "The remaining notes are on the crystal's structure and ground state.", "In r²SCAN+rVV10, a gap as narrow as this crystal's is often half the real one, or less."]}, "run_times": {"this_property": ["Drawing of randomly displaced supercells: 2 s on 4 vCPUs (AMD EPYC).", "r²SCAN+rVV10 single point, 41 runs: from 55 s (84 atoms, 12 k-points) to 4.4 min (84 atoms, 3×3×3 k-mesh) on 16 vCPUs, summing to 84 min.", "r²SCAN+rVV10 single point, 6 runs (84 atoms, 2×2×2 k-mesh): 1.9 to 3.9 min each on 4 vCPUs, summing to 17 min.", "r²SCAN+rVV10 single point, 7 runs: from 4 s (112 atoms, 6 k-points) to 6 s (140 atoms, 2×2×2 k-mesh) on one H100 GPU, summing to 37 s.", "r²SCAN DFPT permittivity and Born charges with their ground state (28 atoms, 60 k-points, further k-points of its own for the field's response): 8.3 min on 16 vCPUs (Intel Xeon).", "phono3py and FourPhonon, phonon Boltzmann transport with three-phonon scattering and randomly sampled four-phonon processes, after a fit of force constants to given forces (28 atoms, 195 three-phonon q-points): 5.7 min on 16 vCPUs (Intel Xeon).", "Together these used 27 vCPU-hours and 37 s of an H100."]}}